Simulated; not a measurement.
{"formula": "MnSiN2", "space_group": "Pna2_1", "property": "Bader charges", "method": {"name": "r²SCAN, with Bader's analysis of the density", "program": "our DFT code", "known_error": "In our tests on over 100 crystals, our DFT code's and VASP's mean charges of an element differed by 0.01 e in the median, and by about 0.3 e at most, in perchlorates, where our DFT code's match a calculation with all the electrons."}, "notes": ["A Bader charge is not an oxidation state: in a salt it's usually smaller, and in an alloy it also counts how the atoms share the space.", "Our own script averages the atoms' charges, and gives any maximum of the density on a bond between two like atoms of a non-metal or metalloid to those atoms.", "The remaining notes are on the crystal's structure and ground state.", "A real form can lie above another if it is made at high pressure or temperature. DFT can also misrank two forms, as r²SCAN puts rutile above anatase, and hcp Co above bcc.", "r²SCAN can choose the wrong magnetic order, or give one to a crystal that really has none."], "caution": "The crystal's structure or ground state is in some doubt; see the notes after the results.", "structure": {"cell": {"a": 5.234, "b": 6.446, "c": 5.074}, "sites": [["Mn", "4a", 0.077, 0.1252, 0], ["Si", "4a", 0.0692, 0.6249, 0.0028], ["N", "4a", 0.0511, 0.5926, 0.3441], ["N", "4a", 0.1112, 0.1579, 0.413]], "relaxed_in": "r²SCAN", "starting_structure": "a measured one from the Crystallography Open Database"}, "values": {"mean_charges_e": {"Mn": 1.31, "Si": 3.17, "N": -2.24}, "mean_basin_volumes_Å3": {"Mn": 10.9, "Si": 3.2, "N": 14.3}}, "ground_state": {"method": "r²SCAN", "program": "our DFT code", "energy_above_hull_meV_per_atom": 7, "magnetic_order": "antiferromagnetic"}, "notes_on_the_results": {"notes": ["The remaining notes are on the crystal's structure and ground state.", "The crystal lies 7 meV per atom above another structure of this formula, one from our own calculations in space group I-42d.", "Without a U, the gap in r²SCAN of a compound with moments on an open d shell can be several times too narrow."]}, "run_times": {"this_property": ["Our DFT code, r²SCAN single point with Bader charges (16 atoms, 200 k-points, spin-polarised): 31 s on 16 vCPUs (AMD EPYC)."]}}